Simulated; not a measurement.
{"formula": "LaLuS3", "space_group": "Cmcm", "property": "effective masses", "method": {"name": "r²SCAN without spin–orbit coupling or phonons, as the bare bands' conductivity masses, averaged over each edge's carriers at 300 K", "program": "The DFT code and BoltzTraP2 26.3.1", "known_error": "In our tests against HSE06 with spin–orbit coupling, r²SCAN's mean masses were 8% off for the electrons of 12 semiconductors and 13% off for the holes of nine, which were mostly too light."}, "notes": ["A carrier's mass is the harmonic mean over directions.", "The distance to the next band is the least at one k-point, among the states within 0.1 eV of the edge.", "Coordinates of k are in the reciprocal axes of the conventional cell."], "structure": {"cell": {"a": 3.921, "b": 12.634, "c": 9.545}, "sites": [["La", "4c", 0, 0.254, 0.25], ["Lu", "4a", 0, 0, 0], ["S", "4c", 0, 0.917, 0.25], ["S", "8f", 0, 0.3602, 0.5612]], "relaxed_in": "r²SCAN", "starting_structure": "a calculated one from the Open Quantum Materials Database"}, "values": {"electron_mass_mₑ": 0.55, "electron_masses_by_direction_mₑ": {"along a": 0.39, "along b": 0.64, "along c": 0.74}, "electron_density_of_states_mass_mₑ": 0.56, "effective_density_of_conduction_states_at_300_K_per_cm3": 1.1e+19, "conduction_bottom_at": "zone-boundary point k = (0, 1, 0)", "distance_to_the_next_conduction_band_eV": 0.73, "hole_mass_mₑ": 0.65, "hole_masses_by_direction_mₑ": {"along c": 0.33, "along a": 1.2, "along b": 1.3}, "hole_density_of_states_mass_mₑ": 0.76, "effective_density_of_valence_states_at_300_K_per_cm3": 1.6e+19, "valence_top_at": "Γ", "distance_to_the_next_valence_band_eV": 0.24}, "ground_state": {"method": "r²SCAN", "program": "dft", "energy_above_hull_meV_per_atom": 0, "magnetic_order": "none"}, "notes_on_the_results": {"notes": ["The remaining notes are on the crystal's structure and ground state.", "At its size, the gap in r²SCAN is typically 20 to 40% too narrow, by our tests, and can be under half the real one."]}, "run_times": {"this_property": ["r²SCAN single point with band energies, 2 runs (10 atoms, 48 k-points): 13 s (bands at 66 k-points) and 15 s (bands at 75 k-points) on 4 vCPUs (AMD EPYC).", "r²SCAN single point with band energies, 4 runs (10 atoms, 48 k-points): from 10 s (bands at 159 k-points) to 12 s (bands at 320 k-points) on 16 vCPUs, summing to 43 s.", "BoltzTraP2, band interpolation and Boltzmann transport (10 atoms, 5 bands, 501 irreducible k-points): 21 s on 4 vCPUs (AMD EPYC).", "Together these used 15 vCPU-minutes."]}}